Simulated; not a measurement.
{"formula": "Ag3SBr", "space_group": "Cmcm", "property": "effective masses", "method": {"name": "r²SCAN without spin–orbit coupling or phonons, as the bare bands' conductivity masses, averaged over each edge's carriers at 300 K", "program": "The DFT code and BoltzTraP2 26.3.1"}, "notes": ["A carrier's mass is the harmonic mean over directions.", "The distance to the next band is the least at one k-point, among the states within 0.1 eV of the edge.", "Coordinates of k are in the reciprocal axes of the conventional cell.", "The remaining notes are on the crystal's structure and ground state.", "r²SCAN puts Cu's and Ag's filled d levels too high, so such a compound's gap is typically 0.6 to 1.1 eV too narrow, and can close."], "caution": "Some of these results are doubtful; see the notes after them.", "values": {"electron_mass_mₑ": 0.2, "electron_masses_by_direction_mₑ": {"along a": 0.15, "along c": 0.2, "along b": 0.29}, "electron_density_of_states_mass_mₑ": 0.2, "effective_density_of_conduction_states_at_300_K_per_cm3": 2.2e+18, "conduction_bottom_at": "Γ", "distance_to_the_next_conduction_band_eV": 1.26, "hole_mass_mₑ": 0.86, "hole_masses_by_direction_mₑ": {"along b": 0.69, "along a": 0.8, "along c": 1.3}, "hole_density_of_states_mass_mₑ": 1.3, "effective_density_of_valence_states_at_300_K_per_cm3": 3.8e+19, "valence_top_at": "zone-boundary point k = (1, 0, 0)", "distance_to_the_next_valence_band_eV": 0.02}, "structure": {"cell": {"a": 9.629, "b": 9.574, "c": 9.78}, "sites": [["Ag", "8e", 0.1718, 0, 0], ["Ag", "8f", 0, 0.2945, -0.048], ["Ag", "8g", 0.2201, 0.2828, 0.25], ["S", "8d", 0.25, 0.25, 0], ["Br", "4c", 0, 0.4925, 0.25], ["Br", "4c", 0, 1.0099, 0.25]], "relaxed_in": "r²SCAN", "starting_structure": "a calculated one from the Materials Project"}, "ground_state": {"method": "r²SCAN", "program": "dft", "energy_above_hull_meV_per_atom": 33, "magnetic_order": "none"}, "notes_on_the_results": {"notes": ["The valence band comes within 0.02 eV of its top at Γ too.", "The gap of these bands, 0.75 eV, is well under HSE06's with spin–orbit coupling, 1.30, so a light band's mass is probably too light.", "The remaining notes are on the crystal's structure and ground state.", "The crystal's relaxation moved far from the starting structure.", "Another structure of this formula, one from the Materials Project in space group Fmm2, lies 17 meV per atom below the crystal."], "on_the_method": {"known_error": "These bands' gap is far from HSE06's, which our tests don't cover, and a light band's mass can then be off by a factor of two or more."}}, "run_times": {"this_property": ["r²SCAN single point with band energies, 6 runs (20 atoms, 72 k-points): from 14 s (bands at 26 k-points) to 68 s (bands at 320 k-points) on 16 vCPUs (AMD EPYC), summing to 4.0 min.", "BoltzTraP2, band interpolation and Boltzmann transport (20 atoms, 6 bands, 565 irreducible k-points): 13 s on 4 vCPUs (AMD EPYC).", "Together these used 65 vCPU-minutes."]}}